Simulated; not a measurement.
{"formula": "In4GaBi2", "space_group": "Cmmm", "property": "Bader charges", "method": {"name": "r²SCAN+rVV10, with Bader's analysis of the density", "program": "our DFT code", "known_error": "In our tests on over 100 crystals, our DFT code's and VASP's mean charges of an element differed by 0.01 e in the median, and by about 0.3 e at most, in perchlorates, where our DFT code's match a calculation with all the electrons."}, "notes": ["A Bader charge is not an oxidation state: in a salt it's usually smaller, and in an alloy it also counts how the atoms share the space.", "Our own script averages the atoms' charges, and gives any maximum of the density on a bond between two like atoms of a non-metal or metalloid to those atoms.", "Electrons between the atoms, as in an electride, count as an atom's unless the density has a maximum there.", "The values leave out spin–orbit coupling."], "values": {"mean_charges_e": {"In": 0.11, "Ga": -0.03, "Bi": -0.2}, "mean_basin_volumes_Å3": {"In": 25.7, "Ga": 21.6, "Bi": 34.5}}, "structure": {"cell": {"a": 8.967, "b": 9.955, "c": 4.334}, "sites": [["In", "4e", 0.25, 0.25, 0], ["In", "4j", 0, 0.2397, 0.5], ["Ga", "2a", 0, 0, 0], ["Bi", "4h", 0.2729, 0, 0.5]], "relaxed_in": "r²SCAN+rVV10", "starting_structure": "a calculated one from the Alexandria database"}, "ground_state": {"method": "r²SCAN+rVV10", "program": "our DFT code", "energy_above_hull_meV_per_atom": 118, "magnetic_order": "none"}, "run_times": {"this_property": ["Our DFT code, r²SCAN+rVV10 single point with Bader charges (7 atoms, 432 k-points): 17 s on 4 vCPUs (AMD EPYC)."]}}